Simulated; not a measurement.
{"formula": "LaRhZn4", "space_group": "F-43m", "property": "Bader charges", "method": {"name": "r²SCAN, with Bader's analysis of the density", "program": "our DFT code", "known_error": "In our tests on over 100 crystals, our DFT code's and VASP's mean charges of an element differed by 0.01 e in the median, and by about 0.3 e at most, in perchlorates, where our DFT code's match a calculation with all the electrons."}, "notes": ["A Bader charge is not an oxidation state: in a salt it's usually smaller, and in an alloy it also counts how the atoms share the space.", "Our own script averages the atoms' charges, and gives any maximum of the density on a bond between two like atoms of a non-metal or metalloid to those atoms.", "The remaining notes are on the crystal's structure and ground state.", "In an intermetallic compound, boride, carbide or silicide of a transition metal, the gap in r²SCAN can be too wide as well as too narrow."], "values": {"mean_charges_e": {"La": 1.36, "Rh": -0.79, "Zn": -0.14}, "mean_basin_volumes_Å3": {"La": 19.7, "Rh": 21.8, "Zn": 14.8}}, "structure": {"cell": {"a": 7.385}, "sites": [["La", "4a", 0, 0, 0], ["Rh", "4c", 0.25, 0.25, 0.25], ["Zn", "16e", 0.6226, 0.6226, 0.6226]], "relaxed_in": "r²SCAN", "starting_structure": "a calculated one from the Alexandria database"}, "ground_state": {"method": "r²SCAN", "program": "our DFT code", "energy_above_hull_meV_per_atom": 107, "magnetic_order": "none"}, "run_times": {"this_property": ["Our DFT code, r²SCAN single point with Bader charges (6 atoms, 7×7×7 k-mesh): 7 s on 4 vCPUs (AMD EPYC)."]}}